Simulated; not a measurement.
{"formula": "Mg3MoO6", "space_group": "R3", "property": "spontaneous polarisation and its reversal", "method": {"name": "r²SCAN, by the Berry phase along a path from a relaxed non-polar structure, at 0 K", "program": "The DFT code, with our own scripts for that structure, the path, the branch and the barrier", "known_error": "In our tests on 22 ferroelectric phases, the polarisation at 0 K was typically 28% from the one measured at finite temperature and usually too high, by half or more in all five with barriers under 5 meV per atom. At worst it was 6.6 times the measured one in SrBi₂Ta₂O₉ and 3.5 times in Sn₂P₂S₆, or 1.9 and 2.3 times other published values, which we took up only after seeing those misses. No measurement tests the barrier or the field."}, "notes": ["The polarisation is the change from the reference, a non-polar structure halfway to the reversed crystal, on the one branch that the Berry phase follows over 7 points of a path from there to the crystal, which are interpolated and not relaxed. It is the charge that this route carries, and one that moves other atoms, or turns whole molecules, can give another size or the opposite sign.", "The reference was relaxed with its symmetry held, and is given with its own axes, origin and order of sites.", "The shifts of the crystal's sites run from the reference to the crystal, and are measured from the mean of the O atoms.", "The ideal field comes from the path's steepest slope of the energy against the polarisation, with the whole crystal turning over at once. Real crystals switch at far lower fields, by moving the walls between domains, if they don't break down first.", "Of four far references that were found, DFT was given only the two that a learned potential, PET-OMat, chose after relaxing each itself. No value here is the potential's.", "The remaining notes are on the crystal's structure and ground state.", "The gap in r²SCAN is typically 20 to 30% too narrow, by our tests."], "caution": "Some of these results are doubtful; see the notes after them.", "values": {"spontaneous_polarisation_μC_per_cm2": 82.0, "switching_barrier_upper_bound_meV_per_atom": 68.7, "polar_well_depth_upper_bound_meV_per_atom": 46.9, "ideal_switching_field_upper_bound_MV_per_cm": 53.7, "its_components_along_the_axes_μC_per_cm2": {"c": 82.0}, "quanta_between_branches_μC_per_cm2": {"c": 211}, "shifts_along_the_polarisation_Å": {"Mg1": 1.35, "Mg2": 0.32, "Mg3": 0.28, "Mo": 0.21, "O1": -0.07, "O2": 0.07}, "reference_band_gap_eV": 2.86, "reference_energy_above_the_crystal_meV_per_atom": 46.9, "reference_structure": {"space_group": "R-3", "cell": {"a": 5.205, "c": 13.561}, "sites": [["Mg", "3a", 0, 0, 0], ["Mg", "6c", 0, 0, 0.2912], ["Mo", "3b", 0, 0, 0.5], ["O", "18f", 0.0202, 0.3028, 0.5856]]}}, "structure": {"cell": {"a": 5.125, "c": 13.8}, "sites": [["Mg", "3a", 0, 0, 0], ["Mg", "3a", 0, 0, 0.2163], ["Mg", "3a", 0, 0, 0.505], ["Mo", "3a", 0, 0, 0.7085], ["O", "9b", 0.034, 0.3337, 0.7737], ["O", "9b", 0.0453, 0.6736, 0.2799]], "relaxed_in": "r²SCAN", "starting_structure": "a calculated one from the Alexandria database"}, "ground_state": {"method": "r²SCAN", "program": "dft", "energy_above_hull_meV_per_atom": 44, "magnetic_order": "none"}, "notes_on_the_results": {"notes": ["The path has a hump, 52% of the way from the crystal to the reference. It may be far smaller or absent on a better path, and another route could be easier. Without the hump, the barrier would be the reference's own height.", "The path has a gap at every point that was calculated.", "Another reference, in space group R32, lies 360 meV per atom above the crystal. Its unrelaxed path's barrier is 360 meV per atom. By that route the polarisation would be 129 μC/cm² along −c, since other atoms end in other places, and so more or less charge is carried across the crystal.", "The search went on to far references, which take a large shear, or a shift of over 1.2 Å for some atom or 0.56 Å as a root mean square. Their paths' values are printed only for comparison, since a real crystal may well not switch by so long a route.", "A far one, in space group R32, lies 236 meV per atom above the crystal. Its unrelaxed path's barrier is 480 meV per atom, and it carries 82.0 μC/cm²."]}, "run_times": {"this_property": ["r²SCAN relaxation, 4 runs (10 atoms): from 6 s (108 k-points, 2 steps) to 11 s (108 k-points, 10 steps) on 4 vCPUs (AMD EPYC), summing to 33 s.", "r²SCAN relaxation, 2 runs (10 atoms): 5 s (168 k-points, 2 steps) and 20 s (108 k-points, 24 steps) on 16 vCPUs (AMD EPYC).", "r²SCAN single point, 3 runs (10 atoms): from 7 s (7×7×7 k-mesh) to 15 s (432 k-points) on 4 vCPUs (AMD EPYC), summing to 31 s.", "r²SCAN single point (10 atoms, 350 k-points): 8 s on 16 vCPUs (AMD EPYC).", "r²SCAN single point with band energies, 7 runs (10 atoms): from 5 s (98 k-points, bands at 10 k-points) to 18 s (108 k-points, bands at 65 k-points) on 4 vCPUs (AMD EPYC), summing to 70 s.", "r²SCAN single point with Berry-phase polarisation, 23 runs (10 atoms): from 7 s (5×5×5 k-mesh) to 36 s (7×7×7 k-mesh) on 4 vCPUs (AMD EPYC), summing to 8.7 min.", "The learned potential PET-OMat, screening of polarisation-switching paths (10 atoms, 4 paths): 21 s on 4 vCPUs (AMD EPYC).", "Together these used 54 vCPU-minutes."]}}